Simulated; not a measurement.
{"formula": "Sb2SeS2", "space_group": "C2/m", "property": "effective masses", "method": {"name": "r²SCAN+rVV10 without spin–orbit coupling or phonons, as the bare bands' conductivity masses, averaged over each edge's carriers at 300 K", "program": "The DFT code and BoltzTraP2 26.3.1", "known_error": "In our tests against HSE06 with spin–orbit coupling, r²SCAN's mean masses were 8% off for the electrons of 12 semiconductors and 13% off for the holes of nine, which were mostly too light."}, "notes": ["A carrier's mass is the harmonic mean over directions.", "The distance to the next band is the least at one k-point, among the states within 0.1 eV of the edge.", "Spin–orbit coupling on its heavy atoms can change the masses markedly.", "Coordinates of k are in the reciprocal axes of the conventional cell.", "The remaining notes are on the crystal's structure and ground state.", "Without spin–orbit coupling, a narrow gap in r²SCAN+rVV10 of a compound of Sb, Te, Hg or Tl can be too wide as well as too narrow."], "caution": "The crystal's structure or ground state is in some doubt; see the notes after the results.", "values": {"electron_mass_mₑ": 0.37, "electron_masses_by_direction_mₑ": {"along b": 0.28, "at 6° from a": 0.33, "at 6° from the normal to the ab plane": 0.69}, "electron_density_of_states_mass_mₑ": 0.77, "effective_density_of_conduction_states_at_300_K_per_cm3": 1.7e+19, "conduction_bottom_at": "near k = (0.82, 0, −0.1)", "distance_to_the_next_conduction_band_eV": 0.12, "hole_mass_mₑ": 0.65, "hole_masses_by_direction_mₑ": {"at 3° from [101]": 0.41, "along b": 0.53, "at 21° from [10−1]": 4.0}, "hole_density_of_states_mass_mₑ": 1.2, "effective_density_of_valence_states_at_300_K_per_cm3": 3.3e+19, "valence_top_at": "near k = (0.8, 0, −0.25)", "distance_to_the_next_valence_band_eV": 0.09}, "structure": {"cell": {"a": 14.634, "b": 3.837, "c": 9.518, "beta": 96.96}, "sites": [["Sb", "4i", 0.0069, 0, 0.2867], ["Sb", "4i", 0.2497, 0, 0.6925], ["Se", "4i", 0.358, 0, 0.4966], ["S", "4i", 0.1495, 0, 0.1654], ["S", "4i", 0.4315, 0, 0.1451]], "relaxed_in": "r²SCAN+rVV10", "starting_structure": "a calculated one from the Alexandria database"}, "ground_state": {"method": "r²SCAN+rVV10", "program": "dft", "energy_above_hull_meV_per_atom": 57, "magnetic_order": "none"}, "notes_on_the_results": {"notes": ["The remaining notes are on the crystal's structure and ground state.", "The crystal's relaxation began in space group P-1 with 10 atoms in the primitive cell, and ended within 0.03 Å of the higher symmetry of space group C2/m.", "Started from a learned potential's guess instead, DFT relaxes the crystal into another form, with space group C2/m and 25.88 Å³ per atom, which is 13 meV per atom lower, and which the energy above the hull doesn't count."]}, "run_times": {"this_property": ["r²SCAN+rVV10 single point with band energies, 5 runs (10 atoms, 36 k-points): from 12 s (bands at 111 k-points) to 18 s (bands at 249 k-points) on 16 vCPUs (AMD EPYC), summing to 74 s.", "r²SCAN+rVV10 single point with band energies (10 atoms, 36 k-points, bands at 2 k-points): 9 s on 4 vCPUs (AMD EPYC).", "BoltzTraP2, band interpolation and Boltzmann transport (10 atoms, 5 bands, 592 irreducible k-points): 8 s on 4 vCPUs (AMD EPYC).", "Together these used 21 vCPU-minutes."]}}